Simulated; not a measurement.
{"formula": "LaHO", "space_group": "P4/nmm", "property": "refractive index and optical absorption", "method": {"name": "r²SCAN by independent particles, moved to HSE06's gap, without excitons, local fields, phonons or spin–orbit coupling", "program": "dft", "known_error": "In our tests on 54 crystals with direct gaps over 1.2 eV, it missed the refractive index measured below the gap by 3% on average, while Abbe numbers were about a quarter too high, and absorption near the edge was often only half the measured."}, "notes": ["r²SCAN misplaces the f levels of La, so the transitions from or to them are unreliable.", "The onsets share the error of HSE06's gap. In our tests on 150 semiconductors to which it gave 1 to 4 eV, HSE06 missed the measured gap by 0.3 eV on average, and was up to about 1 eV too narrow in ionic ones.", "The remaining notes are on the crystal's structure and ground state.", "The gap in r²SCAN is typically 20 to 30% too narrow, by our tests."], "values": {"refractive_index_at_long_wavelengths": 2.05, "electronic_permittivity": 4.22, "refractive_index_at_589_nm": 2.11, "refractive_index_at_589_nm_by_polarisation": {"across c": 2.12, "along c": 2.1}, "birefringence_at_long_wavelengths": 0.014, "birefringence_at_589_nm": 0.019, "abbe_number": 24, "onset_of_direct_absorption_at_1_per_μm_eV": 4.09, "onset_above_band_gap_eV": 0.68, "onset_of_direct_absorption_at_10_per_μm_eV": 4.62, "direct_absorption_at_589_nm_per_μm": 0, "efficiency_of_an_ideal_solar_cell_0.5_μm_thick_by_direct_absorption_percent": 0.0}, "structure": {"origin_choice": 2, "cell": {"a": 8.074, "c": 5.713}, "sites": [["La", "2a", 0.75, 0.25, 0], ["La", "2c", 0.25, 0.25, 0.0581], ["La", "4e", 0, 0, 0.5], ["O", "8i", 0.25, 0.5139, 0.2588], ["H", "8i", 0.25, 0.0189, 0.7572]], "relaxed_in": "r²SCAN", "starting_structure": "a calculated one from the Materials Project"}, "ground_state": {"method": "r²SCAN", "program": "dft", "energy_above_hull_meV_per_atom": 0, "magnetic_order": "none"}, "notes_on_the_results": {"notes": ["Every transition is moved up by 0.70 eV, which makes the least direct gap 3.69 eV, as in HSE06. The band gap in HSE06 is 3.41 eV, and without phonons nothing is absorbed between the two.", "The transition across r²SCAN's least direct gap, at Γ, is forbidden or nearly so: its Kane energy 2|p|²/m is under 0.01 eV. The first transition at that point whose mean Kane energy is 1 eV or more lies 0.37 eV higher.", "Direct absorption that is under 1 per μm, but can still matter in a thick piece, begins at the least direct gap of 3.69 eV.", "Some polarisation reaches 1 per μm at 4.08 eV, and at 4.49 eV all of them do, a spread of 0.41 eV. By axis, it is first reached at 4.08 eV across c and 4.49 eV along c.", "Up to 11 eV, the mean ε₂, smoothed, has peaks of 3.5 at 5.0 eV, 4.8 at 6.0 eV, 4.8 at 6.8 eV and 6.2 at 9.5 eV."]}, "run_times": {"this_property": ["HSE06 single point with band energies (24 atoms, 36 k-points, bands at 4 k-points): 34 s on 16 vCPUs (AMD EPYC).", "r²SCAN single point with independent-particle optics, 2 runs (24 atoms, 48 k-points): 25 s (1 k-point for the optics, 136 empty bands) and 8.9 min (174 empty bands) on 4 vCPUs (AMD EPYC).", "Together these used 46 vCPU-minutes."]}}